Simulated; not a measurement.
{"property": "the formation energy and dipole of a step, from a vicinal face", "crystal": "fcc Al", "terrace": "(100)", "step": "the step along [010]", "vicinal_face": "(401)", "PBEsol_sizes_ang": {"terraces' width": 8.03, "step's period": 4.02, "step's height": 2.01}, "series": ["The step along [010] on Al(100), by the terraces' width", "The step along [010] between (100) terraces, on the (401) faces of fcc crystals, by the crystal"], "method": "Plane-wave PAW DFT in VASP 6.6.1, in r²SCAN+rVV10, PBEsol, RPBE and LDA, with the dataset Al (made for PBE), a cutoff of 400 eV and 0.6 eV of first-order Methfessel–Paxton smearing, from which the energies are extrapolated to none. In rVV10, b is 11.95. PBEsol relaxed the atoms, keeping their symmetry, until no force passed 0.007 eV/Å, with rough real-space projectors and 84 k-points in the whole zone. Each method's energy is a single point on that structure, stretched to the method's own bulk lattice, on 228 k-points in PBEsol and as dense a mesh in the others. Each slab's energy includes a small correction for the truncation of its Ewald sum. The runs have no spin. There is no spin–orbit, zero-point or thermal term. No reconstruction was tried, though some real faces and edges have one.", "definitions": "A vicinal face is a regular staircase of terraces and steps, each one layer high. The step's energy is the face's energy less that of its terraces, for each period or length of step, so it includes the steps' interaction at this spacing. The terraces' part is read from a straight line through the energies of relaxed flat slabs of 7 to 19 layers, whose single points have 1600 k-points, at as many Al atoms for the area projected on the terrace. That fit, and the mean that gives the terrace's work function, weight the thicker slabs more. The dipole is the fall in the work function from the flat terrace's, times the face's area for each period of step and the vacuum's permittivity, and is positive with its positive end outward. Each slab was cut from the bulk crystal with a centre of inversion, so that its two faces are alike, and no atom is held. Lengths are in Å, and atoms are listed from the outermost in. Neighbours are those within 3.41 Å as cut. An atom's move and the mean change in its distances to them are from the slab as cut.", "known_errors": "This method missed our check against 13 measured step energies, some of which are free energies at high temperature. r²SCAN+rVV10's median error was 17% (PBEsol 11%, LDA 14%, RPBE 41%), within our mark of 20%, but only 61% of clearly different pairs came in the right order, where we asked for 80%. Its eight values on Cu, Ag, Pt and Pb were all within 20%, and two on TiN(100) within 31%. On Nb(110) it was five times the measured value, whose surface probably held oxygen. Its dipoles were 28% under the measured one on Cu(111), and 76% under on Pt(111). In PBEsol tests, steps' energies on Cu(111), Cu(100), Ru(0001), Mo(110) and Ir(111) stayed within ±1.5% in slabs 16 to 24 Å thick. Al's were up to 17% higher at 18 Å than at 24 Å with a denser k-mesh and wider smearing, and their dipoles were up to 3.5 times as large, or of the other sign. From 24 to 36 Å, four of Al's then stayed within ±3%, though their dipoles still moved by 10 to 28%. One on Ir(110) varied by ±9% from 18 to 30 Å, one on Pb(100) by ±10% from 18 to 24 Å, and one on Pb(111) by ±13% from 18 to 36 Å. On wide terraces of Cu and Ag, a k-mesh 1.7 times as dense each way moved them by 1 to 3%. Relaxing in each method moved those on Cu, Ru, Mo and TiN(100) by at most 0.5%. None of 13 steps found a lower structure when shaken in a cell twice as long.", "step_energy_meV_per_period": {"r²SCAN+rVV10": 236, "PBEsol": 231, "RPBE": 178, "LDA": 225}, "step_energy_meV_per_ang": {"r²SCAN+rVV10": 59.3, "PBEsol": 57.5, "RPBE": 43.9, "LDA": 56.3}, "changes_in_PBEsol's_energy_per_period_in_numerical_checks": {"a slab about 18 Å thick in place of 24": "+1 meV (0%)", "a k-mesh about 1.25 times as coarse each way": "+0 meV (0%)", "the two flat slabs of the nearest thicknesses in place of the line through all": "+1 meV (0%)"}, "vicinal_face's_surface_energy_J_per_m2": {"r²SCAN+rVV10": 1.327, "PBEsol": 1.178, "RPBE": 0.929, "LDA": 1.18}, "vicinal_face's_work_function_eV": {"r²SCAN+rVV10": 4.37, "PBEsol": 4.28, "RPBE": 4.17, "LDA": 4.39}, "change_in_PBEsol's_dipole_on_the_thinner_slab": "+0.011 debye (36%)", "in_PBEsol": {"missing_neighbours_per_period_beyond_the_terraces'": 2.0, "estimate_from_the_terrace's_energy_and_square_roots_of_neighbour_counts_meV_per_period": 309, "fall_in_the_step's_energy_by_relaxation_meV_per_period": 45, "slab": {"face": "(401)", "atoms": {"Al": 48}, "thickness_in_the_terrace's_layers": 12.0, "cell_ang": [[4.016, 0.0, 0.0], [2.008, 8.279, 0.0], [0.0, 0.0, 34.9]], "upper_face's_atoms_that_lack_neighbours": ["Al at 3.01 4.30 28.77; 6 neighbours; moved by +0.00 -0.08 -0.12; bonds -2.4%", "Al at 1.00 2.43 28.43; 8 neighbours; moved by +0.00 +0.00 +0.02; bonds -0.1%", "Al at 3.01 0.48 27.97; 8 neighbours; moved by +0.00 +0.00 +0.05; bonds +0.3%", "Al at 3.01 6.80 27.57; 9 neighbours; moved by +0.00 -0.01 +0.13; bonds +0.9%", "Al at 5.02 4.88 26.93; 11 neighbours; moved by +0.00 +0.01 -0.01; bonds -0.2%"]}}, "terrace's_surface_energy_J_per_m2": {"r²SCAN+rVV10": 1.249, "PBEsol": 1.099, "RPBE": 0.871, "LDA": 1.103}, "terrace's_work_function_eV": {"r²SCAN+rVV10": 4.4, "PBEsol": 4.31, "RPBE": 4.2, "LDA": 4.42}, "bulk_lattices_ang": {"r²SCAN+rVV10": {"a": 3.983}, "PBEsol": {"a": 4.016}, "RPBE": {"a": 4.061}, "LDA": {"a": 3.99}}, "doubts": ["Some of these results are doubtful; see the notes after them."], "notes_on_the_results": {"doubts": ["The thinner slab moves PBEsol's dipole of 0.030 debye by 0.011, so the dipoles are only rough."]}, "run_times": ["r²SCAN+rVV10 fit of a bulk lattice, in VASP (1 atoms): 88 s on 16 vCPUs (AMD EPYC).", "PBEsol fit of a bulk lattice, in VASP (1 atoms): 15 s on 16 vCPUs (AMD EPYC).", "RPBE fit of a bulk lattice, in VASP (1 atoms): 16 s on 16 vCPUs (Intel Xeon).", "LDA fit of a bulk lattice, in VASP (1 atoms): 16 s on 16 vCPUs (AMD EPYC).", "PBEsol relaxation of a slab, in VASP, 2 runs (36 to 48 atoms): 139 to 290 s each on 32 vCPUs (Intel Xeon).", "r²SCAN+rVV10 single point of a slab, in VASP (48 atoms): 2,140 s on 32 vCPUs (AMD EPYC).", "PBEsol relaxation of a slab, in VASP, 13 runs (7 to 19 atoms): 78 to 549 s each on 16 vCPUs (AMD EPYC, Intel Xeon).", "r²SCAN+rVV10 single point of a slab, in VASP, 17 runs (7 to 19 atoms): 159 to 1,488 s each on 16 vCPUs (AMD EPYC, Intel Xeon).", "PBEsol single point of a slab, in VASP, 3 runs (36 to 48 atoms): 343 to 624 s each on 32 vCPUs (AMD EPYC, Intel Xeon).", "PBEsol single point of a slab, in VASP, 13 runs (7 to 19 atoms): 75 to 418 s each on 16 vCPUs (AMD EPYC, Intel Xeon).", "RPBE single point of a slab, in VASP (48 atoms): 633 s on 32 vCPUs (Intel Xeon).", "RPBE single point of a slab, in VASP, 13 runs (7 to 19 atoms): 56 to 582 s each on 16 vCPUs (AMD EPYC, Intel Xeon).", "LDA single point of a slab, in VASP (48 atoms): 563 s on 32 vCPUs (AMD EPYC).", "LDA single point of a slab, in VASP, 13 runs (7 to 19 atoms): 46 to 419 s each on 16 vCPUs (AMD EPYC, Intel Xeon)."]}